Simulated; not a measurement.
{"material": "amorphous SiO₂/largely crystalline HfO₂ with an oxide layer of Ba, at 10.9×10¹⁴ cations/cm²", "family": "thinner and thicker dipole layers between amorphous silica and largely crystalline hafnia", "design": {"dopant": "Ba", "codopant": null, "share": 50, "cations": 12}, "added_cations_1e14_per_cm2": {"Ba": 10.88}, "method": "Learned potentials made this structure. NEP89 quenched the two films, and PET-MAD relaxed them, and then, with every mass set to 25 u, melted the middle of the stack at 5000 K, held it at 3200 K for 4.5 ps, cooled it to 1400 K in 9 ps and then to 100 K, and relaxed it. r²SCAN at 500 eV (PAW, Γ point, dipole correction) then relaxed it for up to 12 steps, towards 0.12 eV/Å. Atoms tagged 0 stayed where the potentials put them, and those tagged 2 moved as one body. The undoped stacks' and crystalline oxides' values were calculated beforehand in the DFT code, with the same PAW files. A threshold shift is the vacuum step of a blank, which is the same stack with a layer of HfO₂, less this stack's. The blank's layer has as many cations as this one. What HSE06 adds to the blank is taken from a blank with eight. No cell was tested for whether bonds still join the silica to the hafnia.", "check_against_measurements": "At this dose the method failed its check. With La, Al and Y, mean shifts from the blank were 0.37 V off, where predicting no shift gives 0.29, though the three came out in the measured order. From the stack with no layer, which wasn't the check's zero, they were 0.20 V off. The measured values were interpolated or scaled from other doses, and the other elements and quantities are unchecked at this one. No measured shift was compared for Ba.", "limits": "There is no silicon channel, gate metal or fixed charge, and the layer was put at the interface by hand. The potentials have no explicit long-range electrostatics. PET-MAD's energies favour large dipoles more than r²SCAN's do, so it probably exaggerates differences between layers. The slab's free faces can set its gap. The melt's height is fixed by an assumed volume for each oxide, which the added thickness mostly repeats.", "note": "This is one small glass. Its step scatters from glass to glass by 0.6 to 1.2 V, depending on the layer, so only the mean of many is a prediction. A state's shares are as the DFT code divides it among the atoms, and another division would give other shares.", "zero_of_the_shifts": "The blank only adds HfO₂ to HfO₂, which should shift nothing, yet its vacuum step lies 0.41 ± 0.05 V from that of the stack with no layer, for an unknown cause. So the zero of these shifts is unsure by about that much, and those from the blank were mostly more negative than the measured ones.", "threshold_shift_of_all_cells_V": {"mean": -1.905, "standard_error": 0.092, "cells": 128, "mean_from_the_stack_with_no_layer": -1.495}, "r2SCAN": {"vacuum_step_hafnia_less_silica_eV": -0.036, "slab_gap_eV": 3.306, "highest_filled_state_shares": {"O": 0.9, "Si": 0.0, "Hf": 0.0, "Ba": 0.1}, "lowest_empty_state_shares": {"O": 0.67, "Si": 0.18, "Hf": 0.0, "Ba": 0.15}, "threshold_shift_V": -1.032, "largest_force_left_eV_per_angstrom": 0.093, "dopants": {"Ba": {"effective_coordination_number": 4.96, "oxygen_bond_angstrom": 2.657, "share_of_its_oxygens_on_Si": 0.5, "share_of_its_oxygens_on_Hf": 0.41}}, "Si_O_Si_bridges": 43, "oxygens_on_one_Si": 10, "O_O_bonds": 0}, "HSE06_on_that_structure": {"vacuum_step_hafnia_less_silica_eV": -0.151, "slab_gap_eV": 4.2}, "structure_from_the_learned_potentials": {"cell_angstrom": [10.5, 10.5, 31.0], "elements": "O O Si O Si O Si O O O O Si O Si O O Si O O O O O O Si O O O O Si O O O Si Si Si O O Si O O Si O Si O O Si Si O O Si O Si Si O Si Si O O O O O O O O O O O Si O O Si Si O O Hf Hf O O O Hf Hf O O O O Hf Hf O Hf O Hf Hf O O O O O O O Hf Hf O O O O O O O O O Hf Hf O O O Hf Hf O O Hf O Hf O O O O Hf O Hf Hf O Hf Hf O O O O O Hf O Hf O O O Ba Ba O Ba Ba Ba Ba O O Ba O Ba O O Ba O Ba O O O O O Ba Ba", "tags": "000011001110110101010000001100001000010110110011101011110100011001001010111221221112122122212111212211112111122112121222212221112221122212121221111111111111111111111111", "positions_angstrom": [[2.664, 7.051, 7.436], [5.564, 3.476, 7.908], [6.219, 0.589, 6.938], [2.446, 10.055, 8.848], [0.006, 0.109, 14.09], [5.774, 0.947, 10.378], [6.163, 3.412, 6.407], [1.375, 8.033, 5.404], [6.654, 5.069, 14.365], [6.537, 6.769, 9.955], [8.037, 7.149, 15.341], [8.824, 4.387, 7.225], [8.149, 6.417, 12.669], [5.697, 2.495, 11.089], [7.292, 1.156, 8.05], [1.941, 5.43, 10.945], [5.41, 6.345, 5.914], [3.75, 7.05, 9.868], [6.736, 7.254, 5.605], [0.195, 9.967, 10.214], [0.376, 8.959, 7.655], [8.032, 5.595, 7.905], [9.531, 3.603, 8.466], [0.558, 3.048, 8.488], [3.46, 4.846, 8.486], [6.916, 9.828, 6.203], [0.945, 1.337, 14.502], [7.19, 2.845, 10.39], [0.179, 8.973, 6.057], [4.008, 6.889, 5.22], [3.392, 2.081, 8.508], [5.607, 4.732, 5.59], [1.33, 3.94, 11.44], [7.649, 8.38, 6.395], [3.836, 6.4, 8.364], [9.908, 4.815, 6.085], [5.872, 1.86, 5.941], [1.324, 7.743, 13.262], [5.21, 6.528, 7.512], [1.313, 7.77, 9.759], [9.442, 10.157, 11.205], [7.77, 8.082, 8.006], [9.113, 7.215, 11.645], [9.1, 6.725, 10.093], [9.162, 8.438, 5.758], [3.307, 0.58, 7.886], [7.811, 6.766, 9.02], [2.601, 7.718, 12.14], [10.48, 4.15, 12.264], [0.934, 4.253, 5.979], [2.444, 3.334, 12.43], [4.21, 3.451, 8.772], [7.245, 1.364, 9.654], [8.599, 8.796, 11.57], [1.072, 9.21, 9.078], [7.194, 6.588, 14.081], [0.987, 2.714, 5.358], [4.594, 3.424, 10.358], [1.383, 4.032, 7.509], [1.86, 5.415, 5.346], [4.829, 0.07, 7.634], [1.109, 3.091, 10.009], [8.41, 0.548, 10.36], [2.594, 0.757, 6.431], [7.766, 3.491, 6.426], [5.628, 2.538, 12.664], [0.278, 0.039, 5.55], [2.464, 6.873, 5.816], [5.932, 7.534, 13.656], [0.528, 1.597, 7.739], [2.309, 6.954, 10.699], [1.073, 1.298, 6.209], [7.731, 10.496, 21.601], [2.068, 5.514, 20.66], [8.705, 5.24, 21.621], [2.509, 8.707, 25.36], [1.038, 8.71, 23.966], [5.813, 6.899, 18.135], [9.009, 8.718, 23.759], [2.511, 1.705, 25.359], [8.687, 8.636, 21.61], [5.026, 3.445, 22.115], [4.502, 0.479, 15.759], [1.363, 10.458, 25.78], [6.209, 3.573, 18.075], [2.51, 5.203, 25.357], [10.426, 3.456, 24.244], [10.039, 5.119, 20.008], [7.763, 5.209, 25.344], [3.808, 6.956, 25.729], [5.173, 6.958, 24.254], [3.913, 1.702, 21.675], [3.806, 10.456, 25.734], [7.718, 1.831, 19.849], [7.534, 6.942, 21.867], [5.061, 1.669, 20.01], [9.01, 1.708, 23.762], [7.395, 8.583, 19.959], [1.041, 5.206, 23.961], [5.17, 10.457, 24.256], [3.696, 5.026, 21.67], [7.395, 5.31, 19.944], [2.652, 0.314, 20.931], [1.972, 8.389, 20.77], [3.755, 8.711, 23.773], [6.921, 0.085, 17.973], [10.13, 6.93, 22.051], [2.545, 3.199, 21.513], [4.598, 6.996, 21.893], [6.285, 8.709, 23.96], [5.174, 3.457, 24.253], [0.951, 3.598, 20.308], [10.207, 3.483, 22.118], [6.287, 1.706, 23.967], [7.694, 3.465, 21.731], [10.428, 6.958, 24.242], [3.737, 8.902, 21.546], [9.06, 6.961, 25.712], [6.617, 10.456, 25.778], [7.762, 8.709, 25.345], [9.013, 5.21, 23.758], [6.113, 6.993, 20.066], [1.363, 3.458, 25.78], [9.058, 10.46, 25.722], [3.759, 1.704, 23.773], [10.461, 1.711, 20.17], [0.824, 10.216, 20.262], [10.229, 10.399, 22.08], [7.764, 1.706, 25.349], [10.425, 10.46, 24.246], [3.807, 3.453, 25.729], [6.525, 10.491, 19.866], [8.897, 1.755, 21.578], [6.287, 5.209, 23.959], [6.618, 3.461, 25.774], [1.365, 6.955, 25.775], [4.927, 10.469, 22.194], [9.058, 3.459, 25.715], [0.698, 6.909, 20.085], [3.759, 5.204, 23.773], [6.347, 3.459, 20.039], [1.041, 1.709, 23.964], [6.619, 6.96, 25.773], [4.833, 5.052, 20.072], [8.333, 3.431, 13.14], [9.239, 1.402, 17.506], [1.03, 10.341, 18.292], [5.692, 8.53, 11.284], [5.953, 2.623, 15.795], [3.321, 1.163, 13.684], [3.217, 1.208, 17.878], [1.621, 6.766, 14.476], [9.994, 8.638, 19.995], [0.315, 8.375, 16.537], [0.092, 7.302, 12.287], [6.088, 8.889, 16.325], [9.465, 10.228, 15.231], [1.153, 6.755, 18.199], [4.155, 5.135, 13.445], [4.894, 8.976, 19.963], [8.001, 5.328, 17.305], [3.594, 3.777, 15.508], [9.83, 0.403, 12.584], [1.07, 9.29, 13.79], [1.808, 3.322, 18.574], [8.971, 3.349, 15.828], [0.94, 3.943, 14.92], [3.481, 5.281, 17.815]]}, "structure_after_r2SCAN": {"cell_angstrom": [10.5, 10.5, 31.0], "elements": "O O Si O Si O Si O O O O Si O Si O O Si O O O O O O Si O O O O Si O O O Si Si Si O O Si O O Si O Si O O Si Si O O Si O Si Si O Si Si O O O O O O O O O O O Si O O Si Si O O Hf Hf O O O Hf Hf O O O O Hf Hf O Hf O Hf Hf O O O O O O O Hf Hf O O O O O O O O O Hf Hf O O O Hf Hf O O Hf O Hf O O O O Hf O Hf Hf O Hf Hf O O O O O Hf O Hf O O O Ba Ba O Ba Ba Ba Ba O O Ba O Ba O O Ba O Ba O O O O O Ba Ba", "tags": "000011001110110101010000001100001000010110110011101011110100011001001010111221221112122122212111212211112111122112121222212221112221122212121221111111111111111111111111", "positions_angstrom": [[2.664, 7.051, 7.436], [5.564, 3.476, 7.908], [6.219, 0.589, 6.938], [2.446, 10.055, 8.848], [0.006, 0.08, 13.976], [5.745, 0.918, 10.311], [6.163, 3.412, 6.407], [1.375, 8.033, 5.404], [6.671, 4.974, 14.134], [6.562, 6.741, 9.942], [7.932, 7.139, 15.086], [8.824, 4.387, 7.225], [8.163, 6.381, 12.499], [5.676, 2.454, 11.035], [7.292, 1.156, 8.05], [2.047, 5.426, 10.921], [5.41, 6.345, 5.914], [3.783, 7.081, 9.839], [6.736, 7.254, 5.605], [0.219, 9.979, 10.158], [0.376, 8.959, 7.655], [8.032, 5.595, 7.905], [9.531, 3.603, 8.466], [0.558, 3.048, 8.488], [3.46, 4.846, 8.486], [6.916, 9.828, 6.203], [1.01, 1.196, 14.525], [7.161, 2.817, 10.339], [0.179, 8.973, 6.057], [4.008, 6.889, 5.22], [3.392, 2.081, 8.508], [5.607, 4.732, 5.59], [1.312, 3.98, 11.388], [7.649, 8.38, 6.395], [3.836, 6.4, 8.364], [9.908, 4.815, 6.085], [5.872, 1.86, 5.941], [1.37, 7.699, 13.194], [5.21, 6.528, 7.512], [1.339, 7.747, 9.721], [9.486, 10.17, 11.165], [7.77, 8.082, 8.006], [9.182, 7.206, 11.574], [9.157, 6.783, 10.004], [9.162, 8.438, 5.758], [3.307, 0.58, 7.886], [7.828, 6.767, 9.012], [2.636, 7.793, 12.068], [10.45, 4.28, 12.129], [0.934, 4.253, 5.979], [2.36, 3.267, 12.358], [4.21, 3.451, 8.772], [7.238, 1.33, 9.644], [8.702, 8.804, 11.582], [1.088, 9.186, 9.064], [7.146, 6.496, 13.839], [0.987, 2.714, 5.358], [4.582, 3.421, 10.353], [1.383, 4.032, 7.509], [1.86, 5.415, 5.346], [4.829, 0.07, 7.634], [1.123, 3.09, 9.982], [8.387, 0.505, 10.345], [2.594, 0.757, 6.431], [7.766, 3.491, 6.426], [5.584, 2.438, 12.596], [0.278, 0.039, 5.55], [2.464, 6.873, 5.816], [5.842, 7.371, 13.402], [0.528, 1.597, 7.739], [2.35, 6.965, 10.678], [1.073, 1.298, 6.209], [7.553, 10.121, 20.922], [1.875, 5.148, 19.903], [8.514, 4.903, 20.932], [2.342, 8.352, 24.619], [0.871, 8.355, 23.226], [5.554, 6.502, 17.522], [8.842, 8.363, 23.018], [2.344, 1.35, 24.619], [8.5, 8.295, 20.881], [4.835, 3.078, 21.397], [4.242, 0.127, 15.02], [1.196, 10.103, 25.04], [6.322, 3.204, 17.466], [2.343, 4.848, 24.617], [10.259, 3.101, 23.504], [9.796, 4.781, 19.288], [7.596, 4.853, 24.603], [3.641, 6.6, 24.989], [5.006, 6.602, 23.513], [3.731, 1.337, 20.929], [3.64, 10.101, 24.994], [7.523, 1.444, 19.235], [7.346, 6.633, 21.202], [4.852, 1.345, 19.263], [8.842, 1.352, 23.021], [7.188, 8.238, 19.233], [0.874, 4.85, 23.22], [5.004, 10.102, 23.516], [3.494, 4.641, 20.93], [7.164, 4.994, 19.343], [2.461, -0.075, 20.277], [1.792, 8.024, 20.01], [3.588, 8.356, 23.033], [6.642, -0.167, 17.311], [9.955, 6.579, 21.321], [2.387, 2.823, 20.63], [4.406, 6.635, 21.128], [6.118, 8.353, 23.22], [5.007, 3.101, 23.513], [0.716, 3.272, 19.556], [10.046, 3.154, 21.384], [6.12, 1.35, 23.227], [7.531, 3.114, 21.058], [10.261, 6.602, 23.502], [3.54, 8.565, 20.811], [8.893, 6.605, 24.971], [6.45, 10.1, 25.038], [7.595, 8.353, 24.605], [8.846, 4.854, 23.018], [5.905, 6.661, 19.44], [1.196, 3.102, 25.04], [8.891, 10.105, 24.982], [3.592, 1.349, 23.033], [10.287, 1.361, 19.498], [0.654, 9.848, 19.568], [10.051, 10.028, 21.352], [7.598, 1.351, 24.609], [10.258, 10.105, 23.506], [3.64, 3.098, 24.989], [6.296, 10.167, 19.21], [8.732, 1.386, 20.889], [6.12, 4.853, 23.219], [6.451, 3.106, 25.034], [1.198, 6.599, 25.034], [4.787, 10.116, 21.429], [8.891, 3.104, 24.974], [0.498, 6.547, 19.389], [3.592, 4.848, 23.033], [6.187, 3.105, 19.4], [0.874, 1.353, 23.224], [6.452, 6.604, 25.033], [4.628, 4.633, 19.352], [8.342, 3.38, 12.922], [9.08, 1.286, 17.01], [0.806, 10.063, 17.627], [5.712, 8.546, 11.242], [5.86, 2.079, 15.366], [3.094, 0.901, 13.063], [2.807, 1.021, 16.976], [1.718, 6.694, 14.355], [9.799, 8.281, 19.23], [-0.306, 8.126, 16.207], [0.163, 7.216, 12.2], [5.62, 8.557, 15.922], [9.278, 10.212, 14.888], [0.865, 6.361, 17.497], [4.163, 4.93, 13.293], [4.679, 8.634, 19.223], [7.895, 5.069, 16.811], [3.595, 3.478, 15.254], [9.974, 0.516, 12.443], [0.997, 9.225, 13.671], [1.299, 3.053, 17.702], [8.955, 3.199, 15.333], [0.904, 3.852, 14.892], [3.286, 5.134, 17.223]]}, "run_times": ["melt and quench of 2 cells with the learned potential PET-MAD, 64 runs (168 atoms): 2,013 to 5,289 s each on 4 vCPUs (AMD EPYC, Intel Xeon).", "r²SCAN relaxation, 127 runs (168 atoms): 137 to 1,746 s each on 16 vCPUs (AMD EPYC, Intel Xeon).", "HSE06 single point, 4 runs (168 atoms): 495 to 1,125 s each on 16 vCPUs (AMD EPYC, Intel Xeon).", "r²SCAN relaxation (168 atoms): 643 s on 16 vCPUs (AMD EPYC)."]}